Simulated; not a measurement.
{"formula": "PuPt2Si2", "space_group": "P4/nmm", "property": "a calculation that gave no result", "of": {"calculation": "the Boltzmann equation for a magnet"}, "method": {"name": "An attempt at harmonic phonons and their coupling to each spin's electrons by linear response in PBEsol, without spin–orbit coupling, and then at the Boltzmann equation", "program": "dft"}, "notes": ["The remaining notes are on the crystal's structure and ground state.", "A partly filled 5f shell has several states in r²SCAN, and a calculation can end in one that is up to 0.1 eV per atom above the lowest, with another gap and another ranking of the magnetic orders. In our tests, r²SCAN's volumes for metals with moments on plutonium ran from 6% too small to 10% too large.", "The ground state's moments on plutonium are the spins alone, without the orbital moments that spin–orbit coupling brings. The real moments on plutonium, and their order, may be quite different, and in many such metals they vanish.", "DFT can miss strong correlation in the 5f bands of plutonium, so the real states at the Fermi level may be quite different.", "r²SCAN can give a metal moments that are too large, or that the real one lacks, and can choose the wrong order."], "caution": "The crystal's structure or ground state is in some doubt; see the notes after the results.", "structure": {"origin_choice": 2, "cell": {"a": 4.227, "c": 9.79}, "sites": [["Pu", "2c", 0.25, 0.25, 0.2537], ["Pt", "2a", 0.75, 0.25, 0], ["Pt", "2c", 0.25, 0.25, 0.6212], ["Si", "2b", 0.75, 0.25, 0.5], ["Si", "2c", 0.25, 0.25, 0.8664]], "relaxed_in": "r²SCAN", "starting_structure": "a calculated one from the Materials Project"}, "ground_state": {"method": "r²SCAN", "program": "dft", "energy_above_hull_meV_per_atom": 0, "magnetic_order": "antiferromagnetic"}, "notes_on_the_results": {"notes": ["No value is given. The calculation needed more memory than a run is given here. For the linear response, the crystal was first relaxed again in PBEsol, where its volume is 2.6% smaller. The moments within its atoms' spheres are within 1% of the ground state's. PBEsol treats the f electrons of Pu as ordinary band electrons, which is wrong where they are nearly localised.", "The remaining notes are on the crystal's structure and ground state.", "In its magnetic order, a distortion shifts atoms by up to 0.03 Å, which is averaged out in the structure that is given."]}, "run_times": {"this_calculation": ["PBEsol single point (20 atoms, 36 k-points, spin-polarised): 56 s on 4 vCPUs (Intel Xeon).", "PBEsol single point (20 atoms, 252 k-points, spin-polarised): 64 s on 16 vCPUs (Intel Xeon).", "PBEsol relaxation (20 atoms, 120 k-points, spin-polarised, 6 steps): 1.9 min on 16 vCPUs (Intel Xeon).", "PBEsol DFPT electron–phonon coupling with its ground state and Boltzmann resistivity, out of memory (20 atoms, 108 k-points, 4-point q-mesh, spin-polarised): 3.5 h on 60 vCPUs (Intel Xeon).", "Together these used 209 vCPU-hours."]}}